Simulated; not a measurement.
{"formula": "ZrGe2", "space_group": "Cmcm", "property": "Seebeck coefficient against doping and temperature", "of": {"carriers": "electrons"}, "method": {"name": "Boltzmann equation at a constant relaxation time, on HSE06's bands with spin–orbit coupling, as our own script fitted them to its levels and r²SCAN's", "program": "The DFT code and BoltzTraP2 26.3.1", "known_error": "In our tests on five undoped semimetals at 300 K, it had the wrong sign in two, and missed the measured coefficients by 8 to 79 μV/K, while it gave another, Fe₂VAl, a false gap of about 1 eV. In later tests with the DFT code on ScAs and WSi₂, whose bands overlap by over 1 eV, it had the right signs, and missed their small coefficients by up to 7 μV/K. Our only test on a doped crystal whose bands overlap by over 0.1 eV in r²SCAN was Cu₃SbSe₄, which is really a semiconductor, and there it missed measured coefficients by up to 370 μV/K."}, "notes": ["Each mass is that of one parabolic band with as many electrons and the same conductivity or Seebeck coefficient. Those are of the electrons alone, and count the undoped crystal's own among them.", "The values without an axis are for grains of all orientations side by side.", "While one sign of carrier conducts, the coefficient depends on how the relaxation time changes with energy, and not on its length. The second set of values has scattering in proportion to the density of states, which in doped crystals missed measurements by more, nearly always falling short, and sometimes had the wrong sign. Among undoped semimetals it had the measured sign in CoSi, NbP, NbAs, TaAs and ScAs, but on r²SCAN's bands not in Fe₂VAl.", "Doping only moves the Fermi level in the static crystal's bands, which is crude at 10²¹ per cm³. Phonon drag and polarons are left out, and whether the crystal can be so doped or so heated isn't calculated."], "caution": "Some of these results are doubtful; see the notes after them.", "values": {"seebeck_coefficient_microvolt_per_K": null}, "structure": {"cell": {"a": 3.815, "b": 15.235, "c": 3.77}, "sites": [["Zr", "4c", 0, 0.1062, 0.25], ["Ge", "4c", 0, 0.4425, 0.25], ["Ge", "4c", 0, 0.7496, 0.25]], "relaxed_in": "r²SCAN", "starting_structure": "a measured one from the Crystallography Open Database"}, "ground_state": {"method": "r²SCAN", "program": "dft", "energy_above_hull_meV_per_atom": 0, "magnetic_order": "none"}, "notes_on_the_results": {"notes": ["The interpolation misses further points by about 14 meV and puts a band edge 51 meV beyond every calculated level, which is more than our check allows. So the figures are only a guide, and aren't counted as this crystal's values.", "The bands are r²SCAN's, corrected by a fit to HSE06's own levels at 64 k-points. Near the edges the fit misses a point that is left out of it by about 7 meV, on average.", "The bands have an overlap of 0.82 eV, against an overlap of 0.72 eV in r²SCAN with spin–orbit coupling. A narrow gap or an overlap can change much with the method, and these results with it.", "Within 0.3 eV of their bottom, the conduction bands have minima at a point near k = (0.01, 0.95, 0.46) (2 valleys), at a point near k = (0.07, 0.01, 0.24) (4 valleys, 0.09 eV higher), at the zone-boundary point k = (0.5, 0.5, 0) (2 valleys, 0.11 eV higher), at a point near k = (0.37, 1, 0.09) (4 valleys, 0.14 eV higher) and further off at other points. Here k is in the reciprocal axes of the conventional cell. Valleys with a barrier of under 15 meV between them count as one.", "BoltzTraP2 interpolated the bands from 814 k-points that symmetry leaves distinct, and misses further points in and around the overlap by about 14 meV.", "If the real crystal has a gap, even HSE06 may leave it too narrow or closed, since the structure was relaxed without one, which can move the bonds that set it.", "The undoped crystal's own electrons and holes change the coefficient by 10 μV/K or more up to 10²¹ per cm³ at 300 K, up to 10²¹ at 600 K and up to 10²¹ at 900 K, and the second set's often at heavier doping and lower temperature too. Those values hang on the overlap, and on giving electrons and holes the same relaxation time.", "The undoped values hang on the overlap, and the coefficient above all on the assumption that electrons and holes have the same relaxation time. At 300, 600 and 900 K the two sets disagree even in its sign, so the bands alone don't settle it.", "The highest power factor is sought among the dopings of 10¹⁷ to 10²¹ per cm³ that give the coefficient the carriers' own sign, and leave the Fermi level within 0.5 eV of the overlap. At 300, 600 and 900 K it is still rising at one of those limits. At 300, 600 and 900 K its coefficient is under 100 μV/K in size, so the carriers' own conduction of heat would leave a poor thermoelectric."]}, "run_times": {"this_property": ["r²SCAN+SOC single point with band energies, 11 runs (6 atoms, 448 k-points): from 10 s (bands at 9 k-points) to 17 s (bands at 128 k-points) on 16 vCPUs (AMD EPYC), summing to 2.6 min.", "Gaussian-process model of a hybrid's correction to the bands, 4 runs: 1 to 2 s each on 4 vCPUs (Intel Xeon), summing to 7 s.", "HSE06+SOC single point with band energies, 3 runs (6 atoms, 60 k-points, light settings): from 4.6 min (bands at 14 k-points) to 6.2 min (bands at 18 k-points) on 16 vCPUs (AMD EPYC), summing to 16 min.", "BoltzTraP2, band interpolation and Boltzmann transport (6 atoms, 7 bands, 814 irreducible k-points): 33 s on 4 vCPUs (Intel Xeon).", "BoltzTraP2, band interpolation and search for valleys (6 atoms, 7 bands, 814 irreducible k-points): 30 s on 4 vCPUs (Intel Xeon).", "Together these used 4.9 vCPU-hours."]}}